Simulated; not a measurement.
{"formula": "Sr2Ag3AuAl4", "space_group": "P-4m2", "property": "Bader charges", "method": {"name": "r²SCAN, with Bader's analysis of the density", "program": "our DFT code", "known_error": "In our tests on over 100 crystals, our DFT code's and VASP's mean charges of an element differed by 0.01 e in the median, and by about 0.3 e at most, in perchlorates, where our DFT code's match a calculation with all the electrons."}, "notes": ["Sites are numbered by element in the order of the structure's list, and are given only where an element's atoms differ by 0.05 e or more.", "A Bader charge is not an oxidation state: in a salt it's usually smaller, and in an alloy it also counts how the atoms share the space.", "Our own script averages the atoms' charges, and gives any maximum of the density on a bond between two like atoms of a non-metal or metalloid to those atoms.", "Electrons between the atoms, as in an electride, count as an atom's unless the density has a maximum there.", "The values leave out spin–orbit coupling."], "structure": {"cell": {"a": 4.48, "c": 10.88}, "sites": [["Sr", "2g", 0, 0.5, 0.2481], ["Ag", "1a", 0, 0, 0], ["Ag", "2g", 0, 0.5, 0.6337], ["Au", "1b", 0.5, 0.5, 0], ["Al", "1c", 0.5, 0.5, 0.5], ["Al", "1d", 0, 0, 0.5], ["Al", "2g", 0, 0.5, 0.8783]], "relaxed_in": "r²SCAN", "starting_structure": "a calculated one from the Alexandria database"}, "values": {"mean_charges_e": {"Sr": 1.39, "Ag": -1.59, "Au": -1.93, "Al": 0.98}, "charges_of_unlike_sites_e": {"Ag1": -1.14, "Ag2": -1.82, "Al1": 0.82, "Al2": 0.83, "Al3": 1.14}, "mean_basin_volumes_Å3": {"Sr": 19.3, "Ag": 30.0, "Au": 31.7, "Al": 14.5}}, "ground_state": {"method": "r²SCAN", "program": "our DFT code", "energy_above_hull_meV_per_atom": 56, "magnetic_order": "none"}, "run_times": {"this_property": ["Our DFT code, r²SCAN single point with Bader charges (10 atoms, 384 k-points): 56 s on 4 vCPUs (Intel Xeon)."]}}